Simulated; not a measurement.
{"formula": "EuB2Se4", "space_group": "I422", "property": "electric field gradients and quadrupole couplings", "method": {"name": "r²SCAN", "program": "dft", "known_error": "In our tests on 74 crystals, none a known magnet or with a U, 83 quadrupole couplings lay typically 10% from the measured ones, but small ones can be far off, and in four salts with nearly degenerate d orbitals Fe's Mössbauer splittings were mostly 1.6 to 3 times too large."}, "notes": ["The gradients are for atoms at rest. Vzz is the tensor's principal value of largest size. A coupling is the size of eQVzz/h, for the isotope's tabulated quadrupole moment Q (Stone, IAEA, INDC(NDS)-0833, 2021).", "Spin–orbit coupling is left out, which can move the gradients at and beside Eu. In our tests it moved some heavy elements' by next to nothing, and Bi's in Bi₂Se₃ by over half.", "We haven't compared a gradient at Eu with measurement, so the known error doesn't cover it.", "The gradients are those of the magnetic state, whose order, uneven filling of the orbitals or slight distortion can give a site a gradient or an asymmetry that the structure's symmetry forbids. Where it makes a site's atoms differ, the largest is given. An NQR line leaves out the hyperfine field of that order, which would split it.", "The remaining notes are on the crystal's structure and ground state.", "r²SCAN can make the volume of a compound of divalent Eu 5% too small.", "r²SCAN puts europium's filled 4f states too high, so the real gap may be much wider than r²SCAN's.", "r²SCAN can choose the wrong magnetic order, or give one to a crystal that really has none."], "caution": "The crystal's structure or ground state is in some doubt; see the notes after the results.", "values": {"sites": {"Eu": {"Vzz_1e21_V_per_m2": 5.98, "asymmetry": 0.0, "isotope": "151Eu", "quadrupole_coupling_size_MHz": 131, "highest_NQR_line_MHz": 39.2}, "B": {"Vzz_1e21_V_per_m2": 0.153, "asymmetry": 0.47, "Vzz_axis": "at right angles to c", "isotope": "11B", "quadrupole_coupling_size_MHz": 0.15, "highest_NQR_line_MHz": 0.078}, "Se": {"Vzz_1e21_V_per_m2": -25.5, "asymmetry": 0.69}}}, "structure": {"cell": {"a": 7.48, "c": 5.531}, "sites": [["Eu", "2a", 0, 0, 0], ["B", "4c", 0, 0.5, 0], ["Se", "8j", 0.1462, 0.6462, 0.25]], "relaxed_in": "r²SCAN", "starting_structure": "a calculated one, made by putting other elements into a structure from the Materials Project or the Crystallography Open Database and relaxing it with the learned potential PET-OMat"}, "ground_state": {"method": "r²SCAN", "program": "dft", "energy_above_hull_meV_per_atom": 36, "magnetic_order": "ferromagnetic", "kind_of_order_is_decided_in_this_method": false}, "notes_on_the_results": {"notes": ["By Löwdin's projections, B's p orbital along the axis of Vzz holds 0.76 electrons, and the two across it 0.76 each on average. These counts move charge from anions to cations, so they compare only between sites with like neighbours, and to about 0.03 electron. In our tests an imbalance of under 0.2 electron followed the gradient poorly.", "The remaining notes are on the crystal's structure and ground state.", "The magnetic order is undecided, since the lowest states are too close to rank with confidence.", "The gap depends on the order: in r²SCAN and on the same k-points, another state, with opposed spins and no net moment, has a gap of 0.21 eV."]}, "run_times": {"this_property": ["r²SCAN single point with electric field gradients, 2 runs (7 atoms, spin-polarised): 66 s (1,215 k-points) and 94 s (2,592 k-points) on 16 vCPUs (Intel Xeon).", "r²SCAN single point (7 atoms, 768 k-points, spin-polarised): 2.3 min on 4 vCPUs (Intel Xeon).", "Together these used 52 vCPU-minutes."]}}